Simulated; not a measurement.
{"film": "amorphous In–Ga–Zn oxide (In:Ga:Zn = 1:2:1)", "defect": "one added H", "series": "Added H atoms in amorphous In–Ga–Zn oxide (In:Ga:Zn = 1:2:1), from site to site", "method": "Plane-wave PAW DFT in our DFT code, at the one k-point (¼, ¼, ¼) and at the film's own fixed lattice. r²SCAN found the structures, with the middle of a smooth cutoff at 330 eV in the searches and then at 540 eV. HSE06, DD-PBE0 and HISS are single points at those structures, at 510 eV. DD-PBE0 has 1/ε∞ = 0.287 of exact exchange, by the film's calculated ε∞, and HISS is a double range-separated hybrid. An even number of electrons was relaxed without spin, and then tested for a lower magnetic state in r²SCAN, but in the hybrids only at saddles with a narrow gap. \"HSE06, relaxed\" is no single point, but has each structure converged again in HSE06. At each charge DFT relaxed starting structures about the site, and for a full shell that stayed there a learned potential proposed more. The lowest form at the site was taken, which needn't be the lowest in the cell. Where hops were searched, it then settled, step by step, into any lower minimum that it reaches with its electrons kept, either over less than 0.2 eV or, if that minimum is no hop away, by a way no higher than its lowest hop. Values are for the settled form unless they say otherwise. H was searched throughout one sphere, of radius 3.5 Å about an O, so its forms lie at different places. At +1 it's a hydroxyl. At −1 it was searched as H⁻ on metal, and separately as a hydroxyl beside two electrons that metals trap within 4.2 Å of the H, and a level takes the lower of those in each method unless it says otherwise. That second search mostly began by drawing two metals together as the O between them made way. It had no learned potential, hops or settling, so how fast its form arises is unknown, and charge 0 wasn't started from it. A formation energy has the Fermi level at the conduction edge, counts O from ½O₂ and H from ½H₂ at rest, and has Kumagai and Oba's correction for a charge's images. A level (q/q′) is the Fermi level at which those charges tie. Levels are counted from the same method's conduction edge in the perfect cell, with its atoms at rest, so a negative one is in the gap and a positive one in the band. That edge is at Γ, from a 2×2×2 mesh. Electrons that spread over more than a quarter of the atoms are the band's, and give no value. Atoms' shares and charges, lengths and harmonic wavenumbers are r²SCAN's. A free energy adds the ideal gas and three modes for each atom that comes or goes, and no other change in the film's vibrations or edges. To see whether the glass itself had relaxed, each full shell's form was undone, with any missing O put back in the best of up to 25 holes. A form one hop away wasn't, and may include such a gain. It's the end of one of the lowest few hops, and others may end lower. In, Ga and Zn count as bonded to O within 2.65, 2.35 and 2.5 Å, and to H within 2.45, 2.2 and 2.25. A bond to O is broken or made if it passes that by 0.15 Å on both sides. Coordinates are in Å from the O, the vacant site, the H or the middle of two H.", "film's_making": "The film is modelled by 8 cubic, periodic and stoichiometric cells of 171 atoms, with no surface and no hydrogen of their own. A learned potential cooled each from a melt, at 10 K/ps from 1,900 to 700 K, at no pressure. r²SCAN relaxed the cells to zero pressure, though a cube keeps a shear stress of about 1 GPa, and aged them: it put a vacancy (neutral, and +2) or a proton at each O, or a hydride beside each metal atom, relaxed, undid that and relaxed again, and kept any form that was over 0.04 eV lower with no O–O or metal–metal bond. A wider search can still find lower ones. A sputtered or ALD film isn't made so, and its structure may differ.", "known_errors": "At 34 sites r²SCAN's search was repeated with twice the effort and another seed. Of their 60 forms, 49 kept their energy within 0.05 eV. Seven came out lower, by up to 0.4 eV (about 30% of r²SCAN's gap), and four higher, by up to 0.75. Forms in five compositions were relaxed again in cells eight times as large, in r²SCAN at the lower cutoff and with no new search. Some bare vacancies then gave their electrons to the band, and fell by 0.4 to 1.5 eV (30% of r²SCAN's gap or more), so the small cell can hold forms that a film wouldn't. They were all three neutral ones whose filled level lay within 0.3 eV of the conduction edge, three of 13 from there to 0.7, and seven of nine at +1 within 0.6, but none of 13 deeper forms. With electrons kept at the defect, 39 levels moved by 0.05 eV (root mean square; 4% of that gap), and 81 formation energies by 0.06, but 20 others, in which more than five atoms move over 0.5 Å, by 0.18 (15%). At the same structures, 16 r²SCAN levels differed in VASP by 0.04 eV, and 40 formation energies by 0.07 (root mean squares; 3 and 5% of the gap). From each method's conduction edge, 29 levels lay on average 0.57 eV higher in r²SCAN than in the RPA with G₀W₀'s edge, and 0.40 higher in HSE06 (19 and 14% of G₀W₀'s gap). DD-PBE0's and HISS's differed from the RPA's by 2 and 5% of it (root mean squares), though their gaps are 17% wider. Those tests were made before the hydroxyl was searched at −1. With about twice the starts its energy stayed within 0.05 eV at 17 of 24 sites, fell at six, by up to 0.3 eV (about 25% of r²SCAN's gap), and rose at one, by 0.4. A site then also starts from the whole cell's other minima, which lowered about one in eight, by a median of 0.3 eV and up to 1.2. Others may be missed by as much. In cells eight times as large, 20 forms with two electrons trapped beside one H were relaxed again too. Five of the nine whose filled level lay over r²SCAN's conduction edge or within 0.3 eV of it gave them to the band, but none of 11 deeper ones. With their electrons kept, their levels moved by 0.05 eV (root mean square; 3% of r²SCAN's gap). With the hydroxyl, 13 r²SCAN levels differed in VASP by 0.02 eV (2% of the gap), and 11 lay on average 0.57 eV over the RPA's, HSE06's 0.36 over, DD-PBE0's 0.04 under and HISS's 0.06 over (19, 12, 1 and 2% of G₀W₀'s gap). The correction for images puts its whole charge at the H, which by a model of two point charges lowers its level by about 0.02 eV.", "lab_check": "We found no measured thermodynamic level or formation energy of this defect in an amorphous film, so those and their trends with composition are unchecked. r²SCAN and HSE06 make H a shallow donor in crystalline ZnO, In₂O₃ and β-Ga₂O₃, as H or muonium is observed to be, while DD-PBE0 and HISS put its (+1/−1) level 0.3 eV under β-Ga₂O₃'s conduction edge. In dense amorphous InGaZnO₄ each method makes the lowest H⁺ stabler than the lowest H⁻ up to the conduction edge, in all eight cells, and in HSE06 no neutral atom was stable at any of 58 sites, as measured carriers and muons imply. A hydroxyl beside two trapped electrons, which was searched after that check, is stabler than the cell's lowest H⁺ at the edge in one of them in DD-PBE0 and HISS, and in none in r²SCAN or HSE06. With no bar set, H⁻'s filled level there (at the 50 or so sites where it stood out from the valence band) was on average 27% shallower in HSE06 than a measured state that grows with H but may be OH's, and 3 to 6% deeper in HISS and DD-PBE0. Five of hydrogen's harmonic wavenumbers in crystalline ZnO and In₂O₃ were 5.3% from measured ones in r²SCAN (root mean square, with the stretches' anharmonicity taken out), which just misses our bar of 5%. HSE06's gap of amorphous InGaZnO₄ is 21% under measured ones, and DD-PBE0's and HISS's are 8 to 9% over.", "cell": {"atoms": "In18 Ga36 Zn18 O99", "side_Å": 12.86, "film's_density_g/cm³": 5.66}, "site": "cell 1, site 118, an O that was chosen at random, apart from its cell's others", "cell's_gap_eV": {"r²SCAN": 1.49, "HSE06": 2.67, "DD-PBE0": 3.74, "HISS": 3.58, "HSE06, relaxed": 2.74}, "calculated_static_permittivity_in_the_correction": 12.2, "charges": [{"charge": "+1", "starting_structures": "57, of which 14 went to another place or bonding", "hydrogen_is": "a hydroxyl", "hydrogen": [{"nearest_O_Å": 0.981, "next_O_Å": 1.87, "between_those_O_Å": 2.83, "nearest_O's_metals": "Ga at 1.91 Å (4 O), Ga at 1.99 Å (5 O)", "Bader_charge_e": 0.61}], "from_the_chosen_site_Å": 4.87, "film's_change": {"furthest_move": "Zn by 0.99 Å", "move_over_0.5_Å": "1 Zn, 2 Ga and 2 O", "bonds_broken": "2 Ga–O and 1 Zn–O", "bonds_made": "2 Ga–O and 2 Zn–O"}, "atoms_within_3.5_Å_xyz": "H 0.00 0.00 0.00; O 0.67 0.61 -0.38; O -0.94 -1.51 0.59; Ga 2.23 0.60 0.73; Ga 0.60 0.34 -2.35; O 0.37 -1.48 -2.05; Ga 0.36 -1.72 2.00; Ga -0.17 -2.65 -0.74; O 2.04 -0.90 1.73; O -1.30 1.98 1.82; O -0.92 1.47 -2.63; Ga -2.85 -1.39 0.06; Ga 0.15 2.95 1.20; O 1.76 2.14 1.60; O -2.54 -1.25 -1.80; O 1.33 -3.13 0.22; O -0.41 -0.71 3.34; Zn -2.84 1.91 0.69", "H's_wavenumbers_cm⁻¹": [3414, 1167, 770], "formation_energy_eV": {"r²SCAN": -0.73, "HSE06": -0.48, "DD-PBE0": -0.01, "HISS": 0.04, "HSE06, relaxed": -0.44}, "of_which_the_images'_correction_in_r²SCAN_eV": 0.09, "to_add_for_a_free_energy_eV": {"for its H, against 0.05 bar of H₂": {"100 °C": 0.45}}}, {"charge": "0", "searched_without": "any start from the hydroxyl beside trapped electrons, which with one electron may be a form too, and the lowest", "starting_structures": "2, of which 1 trapped their charge elsewhere in the film and 1 gave electrons to the conduction band", "no_form": "r²SCAN found none here, and the hybrids weren't tried."}, {"charge": "−1", "searched_as": "H⁻ on metal", "starting_structures": "45, of which 10 went to another place or bonding and 8 gave electrons to the conduction band", "hydrogen_is": "H on metal", "hydrogen": [{"nearest_O_Å": 2.395, "its_metals": "Ga at 1.58 Å (3 O), Zn at 2.05 Å (4 O)", "Bader_charge_e": -0.44}], "from_the_chosen_site_Å": 2.98, "film's_change": {"furthest_move": "O by 0.89 Å", "move_over_0.5_Å": "4 O and 1 Zn", "bonds_broken": "2 Ga–O and 1 Zn–O", "bonds_made": "2 Ga–O and 3 Zn–O"}, "atoms_within_3.5_Å_xyz": "H 0.00 0.00 0.00; Ga 0.67 -0.59 -1.30; Zn -1.27 -1.21 1.07; O 0.10 -0.21 2.38; O -1.83 -1.54 -0.82; O 0.09 1.79 -1.98; Ga 0.16 1.70 2.15; O 2.35 0.33 -1.49; O 1.65 -2.10 -0.91; O 1.73 2.20 0.89; Ga 2.90 0.95 0.17; O -0.87 2.79 1.00; O -0.01 -1.05 -2.94; Ga 1.73 -1.16 2.44; O -3.12 0.18 1.00; Ga -3.26 -0.38 -0.99; In 0.43 3.38 -0.55", "H's_wavenumbers_cm⁻¹": [1807, 828, 681], "highest_filled_Kohn–Sham_level_with_over_8%_on_H,_where_near_or_over_the_valence_edge_eV": {"r²SCAN": -1.44, "HSE06": -2.46, "DD-PBE0": -3.5, "HISS": -3.33, "HSE06, relaxed": -2.51}, "formation_energy_eV": {"r²SCAN": 1.16, "HSE06": 1.0, "DD-PBE0": 0.55, "HISS": 0.63, "HSE06, relaxed": 0.97}, "of_which_the_images'_correction_in_r²SCAN_eV": 0.09, "to_add_for_a_free_energy_eV": {"for its H, against 0.05 bar of H₂": {"100 °C": 0.32}}}, {"charge": "−1", "searched_as": "a hydroxyl beside two trapped electrons", "starting_structures": "91, of which 50 gave electrons to the conduction band, 6 went to another place or bonding and 2 trapped their charge elsewhere in the film", "hydrogen_is": "a hydroxyl", "hydrogen": [{"nearest_O_Å": 0.966, "next_O_Å": 2.46, "between_those_O_Å": 3.29, "nearest_O's_metals": "Ga at 1.88 Å (4 O), Ga at 2.04 Å (5 O)", "Bader_charge_e": 0.61}], "trapped_electrons": {"of_the_highest_filled_level": "Ga with 3 O has 24% (and gains 0.74 e), Ga with 4 O has 16% (and gains 0.43 e)", "closest_of_those_metals": "Ga–Ga at 2.55 Å, against 4.25 in the perfect film"}, "from_the_chosen_site_Å": 3.3, "film's_change": {"furthest_move": "Ga by 1.26 Å", "move_over_0.5_Å": "2 Ga and 1 O", "bonds_broken": "2 Ga–O", "bonds_made": "1 In–O"}, "atoms_within_3.5_Å_xyz": "H 0.00 0.00 0.00; O -0.25 -0.93 0.04; O 0.23 1.93 -1.51; O 1.76 -0.68 -1.62; Ga -2.05 -1.43 0.31; Ga 1.28 -2.15 -0.53; Ga 0.73 0.58 -2.79; Ga -1.42 2.45 -0.85; O -1.46 2.43 0.96; O -0.27 -0.11 2.98; Zn -0.05 -1.97 2.50; O 1.59 2.03 1.95; O 1.47 -2.59 1.34; O -3.13 -0.14 1.03; Zn -2.01 0.66 2.59; O -0.75 -0.37 -3.28; O -2.76 1.28 -1.53", "H's_wavenumbers_cm⁻¹": [3737, 972, 532], "trapped_electrons'_Kohn–Sham_level_eV": {"r²SCAN": -0.82, "HSE06": -1.5, "DD-PBE0": -2.46, "HISS": -2.12, "HSE06, relaxed": -1.54}, "formation_energy_eV": {"r²SCAN": 0.76, "HSE06": 0.59, "DD-PBE0": 0.17, "HISS": 0.36, "HSE06, relaxed": 0.55}, "of_which_the_images'_correction_in_r²SCAN_eV": 0.08, "relaxed_at_+1,_in_r²SCAN_at_the_lower_cutoff": {"over_the_form_given_at_+1_eV": 0.54, "film's_furthest_atom_from_its_first_place_Å": 0.39}}], "level_(+1/−1)_from_the_conduction_edge_eV": {"r²SCAN": 0.75, "HSE06": 0.53, "DD-PBE0": 0.09, "HISS": 0.16, "HSE06, relaxed": 0.49}, "that_level_with_each_form_at_−1_eV": {"searched as H⁻ on metal": {"r²SCAN": 0.94, "HSE06": 0.74, "DD-PBE0": 0.28, "HISS": 0.29, "HSE06, relaxed": 0.7}, "searched as a hydroxyl beside two trapped electrons": {"r²SCAN": 0.75, "HSE06": 0.53, "DD-PBE0": 0.09, "HISS": 0.16, "HSE06, relaxed": 0.49}}, "stable_charge_at_the_conduction_edge,_before_any_hop": {"r²SCAN": "+1", "HSE06": "+1", "DD-PBE0": "+1", "HISS": "+1", "HSE06, relaxed": "+1"}, "those_methods_agree_on_it": true, "notes": ["At charge +1, it settled outside the places or the bonding that were searched, and the values are for where it went.", "At charge +1, the film doesn't go back once the defect is undone, but in r²SCAN stays 0.12 eV over where it began.", "In the first form at −1, the film doesn't go back once the defect is undone, but in r²SCAN stays 0.12 eV over where it began."], "note_on_the_runs": "A run of rough relaxations has up to four, with the time of all and the steps of the longest.", "run_times": ["rough r²SCAN relaxations of a search, in our DFT code, 31 runs (171 to 172 atoms): 63 to 642 s each on 8 vCPUs (AMD EPYC).", "relaxations with a learned potential, and not DFT, 2 runs (172 atoms): 5 s each on one shared H100.", "rough r²SCAN relaxations of a search, in our DFT code, 29 runs (171 to 172 atoms): 160 to 2,172 s each on 4 vCPUs (AMD EPYC, Intel Xeon).", "r²SCAN relaxation and single point, in our DFT code, 5 runs (171 to 172 atoms): 162 to 723 s each on 8 vCPUs (AMD EPYC, Intel Xeon).", "single points in HSE06, DD-PBE0, HISS, with the search for lower states, in our DFT code, 3 runs (171 to 172 atoms): 36 to 44 s each on one H200.", "HSE06 relaxation and single point, in our DFT code, 3 runs (171 to 172 atoms): 20 to 27 s each on one H200.", "r²SCAN force constants by finite differences, in our DFT code, 3 runs (172 atoms): 256 to 1,170 s each on 8 vCPUs (AMD EPYC, Intel Xeon).", "the molecule H₂ in each method, in our DFT code (2 atoms): 43 s on one H200.", "single points in HSE06, DD-PBE0, HISS, with the search for lower states, in our DFT code (172 atoms): 45 s on one H100.", "HSE06 relaxation and single point, in our DFT code (172 atoms): 29 s on one H100.", "r²SCAN relaxation and single point, in our DFT code (171 atoms): 17 s on one H200.", "single points in r²SCAN, HSE06, DD-PBE0, HISS, with the search for lower states, in our DFT code (171 atoms): 133 s on one H200.", "single points in HSE06, with the search for lower states, in our DFT code (171 atoms): 36 s on one H200."]}